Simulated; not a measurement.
{"formula": "La3Ni", "space_group": "Pnma", "property": "cell", "units": {"volume": "Å³ per atom", "a": "Å", "b": "Å", "c": "Å"}, "notes": ["A calculated cell leaves out zero-point and thermal expansion, unless its method names them.", "The starting structure is a calculated one from the Materials Project, with 16 atoms in the primitive cell.", "Each ground state has the lowest of a few collinear magnetic orders, which needn't be the real crystal's.", "A method without structure_from relaxed the crystal itself. Its time sums all of its runs on this crystal, with any search of magnetic orders. A method with structure_from starts from that ground state, whose runs its time leaves out, and so does one with relaxed_again_from, which then relaxes the crystal by its own method. Runs on elements and free atoms, which many crystals share, are mostly left out too. Machines differ, so like runs' times can differ severalfold. K-points are counted before symmetry."], "calculated": {"learned potentials": [{"method": "MACE-MPA-0 (a learned potential that was trained on PBE), at its own relaxed structure and not DFT's", "program": "UPET 0.3.1; MACE 0.3.16; ASE 3.30", "calculation": "a look by learned potentials", "values": {"volume": 29.88}, "vCPU_hours": 0.4, "longest_run": "The learned potentials MACE-MPA-0, PET-MAD, PET-OMat and PET-OMATPES, relaxation in each (6 atoms): 48 s on 4 vCPUs (AMD EPYC)", "time_is_shared_with": ["PET-OMATPES", "PET-OMat"]}, {"method": "PET-OMat (a learned potential that was trained on PBE), at its own relaxed structure and not DFT's", "program": "UPET 0.3.1; MACE 0.3.16; ASE 3.30", "calculation": "a look by learned potentials", "values": {"volume": 30.07}, "vCPU_hours": 0.4, "longest_run": "The learned potentials MACE-MPA-0, PET-MAD, PET-OMat and PET-OMATPES, relaxation in each (6 atoms): 48 s on 4 vCPUs (AMD EPYC)", "time_is_shared_with": ["PET-OMATPES", "MACE-MPA-0"]}, {"method": "PET-OMATPES (a learned potential that was trained on r²SCAN), at its own relaxed structure and not DFT's", "program": "UPET 0.3.1; MACE 0.3.16; ASE 3.30", "calculation": "a look by learned potentials", "values": {"volume": 30.22}, "vCPU_hours": 0.4, "longest_run": "The learned potentials MACE-MPA-0, PET-MAD, PET-OMat and PET-OMATPES, relaxation in each (6 atoms): 48 s on 4 vCPUs (AMD EPYC)", "time_is_shared_with": ["PET-OMat", "MACE-MPA-0"]}], "the local density approximation": [{"method": "LDA", "program": "our DFT code", "values": {"volume": 27.0, "a": 6.906, "b": 9.849, "c": 6.352}, "magnetic_order": "none", "vCPU_hours": 1.4, "longest_run": "Our DFT code, LDA single point (16 atoms, 90 k-points, spin-polarised, light settings): 1.8 min on 4 vCPUs (AMD EPYC)"}], "GGAs": [{"method": "AM05", "program": "VASP 6.6.1", "values": {"volume": 28.17, "a": 7.007, "b": 9.972, "c": 6.452}, "magnetic_order": "none"}, {"method": "BLYP", "program": "our DFT code", "values": {"volume": 32.64, "a": 7.325, "b": 10.561, "c": 6.751}, "magnetic_order": "none", "vCPU_hours": 1.7, "longest_run": "Our DFT code, BLYP single point (16 atoms, 72 k-points, spin-polarised, light settings): 87 s on 4 vCPUs (AMD EPYC)"}, {"method": "PBE", "program": "VASP 6.6.1", "values": {"volume": 30.37, "a": 7.177, "b": 10.25, "c": 6.606}, "magnetic_order": "none"}, {"method": "PBE", "program": "our DFT code", "values": {"volume": 30.38, "a": 7.175, "b": 10.254, "c": 6.607}, "magnetic_order": "none", "vCPU_hours": 1.5, "longest_run": "Our DFT code, PBE single point (16 atoms, 72 k-points, spin-polarised, light settings): 86 s on 4 vCPUs (AMD EPYC)"}, {"method": "PBEsol", "program": "our DFT code", "values": {"volume": 28.22, "a": 7.005, "b": 9.992, "c": 6.45}, "magnetic_order": "none", "vCPU_hours": 1.6, "longest_run": "Our DFT code, PBEsol single point (16 atoms, 72 k-points, spin-polarised, light settings): 83 s on 4 vCPUs (AMD EPYC)"}, {"method": "PBEsol", "program": "VASP 6.6.1", "values": {"volume": 28.28, "a": 7.015, "b": 9.993, "c": 6.455}, "magnetic_order": "none"}, {"method": "revPBE", "program": "our DFT code", "values": {"volume": 31.36, "a": 7.249, "b": 10.36, "c": 6.682}, "magnetic_order": "none", "vCPU_hours": 1.5, "longest_run": "Our DFT code, revPBE single point (16 atoms, 72 k-points, spin-polarised, light settings): 75 s on 4 vCPUs (AMD EPYC)"}, {"method": "RPBE", "program": "our DFT code", "values": {"volume": 31.77, "a": 7.277, "b": 10.414, "c": 6.707}, "magnetic_order": "none", "vCPU_hours": 1.5, "longest_run": "Our DFT code, RPBE single point (16 atoms, 72 k-points, spin-polarised, light settings): 87 s on 4 vCPUs (AMD EPYC)"}], "GGAs with dispersion forces": [{"method": "BEEF-vdW", "program": "VASP 6.6.1", "values": {"volume": 30.79, "a": 7.225, "b": 10.276, "c": 6.635}, "magnetic_order": "none"}, {"method": "optB86b-vdW", "program": "VASP 6.6.1", "values": {"volume": 29.09, "a": 7.081, "b": 10.084, "c": 6.519}, "magnetic_order": "none"}, {"method": "optB88-vdW", "program": "VASP 6.6.1", "values": {"volume": 29.66, "a": 7.125, "b": 10.169, "c": 6.549}, "magnetic_order": "none"}, {"method": "PBE+D3", "program": "our DFT code", "values": {"volume": 28.52, "a": 7.035, "b": 10.028, "c": 6.469}, "magnetic_order": "none", "vCPU_hours": 1.6, "longest_run": "Our DFT code, PBE+D3 single point (16 atoms, 72 k-points, spin-polarised, light settings): 99 s on 4 vCPUs (AMD EPYC)"}, {"method": "rev-vdW-DF2", "program": "VASP 6.6.1", "values": {"volume": 29.2, "a": 7.093, "b": 10.107, "c": 6.518}, "magnetic_order": "none"}, {"method": "revPBE+D3", "program": "our DFT code", "values": {"volume": 28.02, "a": 6.994, "b": 9.972, "c": 6.428}, "magnetic_order": "none", "vCPU_hours": 1.8, "longest_run": "Our DFT code, revPBE+D3 single point (16 atoms, 90 k-points, spin-polarised, light settings): 1.9 min on 4 vCPUs (AMD EPYC)"}, {"method": "rVV10", "program": "VASP 6.6.1", "values": {"volume": 30.9, "a": 7.234, "b": 10.293, "c": 6.64}, "magnetic_order": "none"}, {"method": "vdW-DF-cx", "program": "VASP 6.6.1", "values": {"volume": 28.42, "a": 7.031, "b": 10.001, "c": 6.466}, "magnetic_order": "none"}, {"method": "vdW-DF2", "program": "VASP 6.6.1", "values": {"volume": 33.56, "a": 7.418, "b": 10.613, "c": 6.821}, "magnetic_order": "none"}, {"method": "vdW-DF3-opt2", "program": "VASP 6.6.1", "values": {"volume": 28.92, "a": 7.072, "b": 10.069, "c": 6.499}, "magnetic_order": "none"}], "meta-GGAs": [{"method": "LAK", "program": "VASP 6.6.1", "values": {"volume": 33.74, "a": 7.36, "b": 10.689, "c": 6.863}, "magnetic_order": "ferromagnetic, undecided"}, {"method": "MS2", "program": "VASP 6.6.1", "values": {"volume": 29.07, "a": 7.063, "b": 10.091, "c": 6.526}, "magnetic_order": "none"}, {"method": "revTPSS", "program": "VASP 6.6.1", "values": {"volume": 28.97, "a": 7.079, "b": 10.069, "c": 6.503}, "magnetic_order": "none"}, {"method": "r²SCAN", "program": "our DFT code", "values": {"volume": 30.5, "a": 7.104, "b": 10.273, "c": 6.686}, "magnetic_order": "ferromagnetic, undecided", "vCPU_hours": 4.4, "longest_run": "Our DFT code, r²SCAN single point (16 atoms, 72 k-points, spin-polarised, light settings): 9.4 min on 4 vCPUs (Intel Xeon 6975P-C)"}, {"method": "r²SCAN", "program": "VASP 6.6.1", "values": {"volume": 30.63, "a": 7.121, "b": 10.279, "c": 6.694}, "magnetic_order": "ferromagnetic, undecided"}, {"method": "r²SCAN+D3", "program": "our DFT code", "values": {"volume": 29.32, "a": 6.999, "b": 10.099, "c": 6.637}, "magnetic_order": "none", "vCPU_hours": 4.1, "longest_run": "Our DFT code, r²SCAN+D3 relaxation (16 atoms, 90 k-points, spin-polarised, 9 steps): 3.7 min on 16 vCPUs (Intel Xeon)"}, {"method": "r²SCAN+D4", "program": "our DFT code", "values": {"volume": 29.82, "a": 7.035, "b": 10.166, "c": 6.672}, "magnetic_order": "none", "vCPU_hours": 6.8, "longest_run": "Our DFT code, r²SCAN+D4 relaxation (16 atoms, 90 k-points, spin-polarised, 8 steps): 4.8 min on 16 vCPUs (AMD EPYC)"}, {"method": "r²SCAN+rVV10", "program": "our DFT code", "values": {"volume": 29.43, "a": 7.011, "b": 10.107, "c": 6.645}, "magnetic_order": "none", "vCPU_hours": 3.6, "longest_run": "Our DFT code, r²SCAN+rVV10 relaxation (16 atoms, 90 k-points, spin-polarised, 9 steps): 4.8 min on 4 vCPUs (Intel Xeon 6975P-C)"}], "hybrid functionals": [{"method": "B3LYP", "program": "our DFT code", "values": {"volume": 32.56, "a": 7.258, "b": 10.479, "c": 6.85}, "magnetic_order": "none", "vCPU_hours": 24, "longest_run": "Our DFT code, B3LYP relaxation (16 atoms, 24 k-points, 8 steps): 23 min on 16 vCPUs (AMD EPYC)"}, {"method": "HSE06", "program": "our DFT code", "values": {"volume": 30.98, "a": 7.157, "b": 10.322, "c": 6.71}, "magnetic_order": "none", "vCPU_hours": 13, "longest_run": "Our DFT code, HSE06 relaxation (16 atoms, 24 k-points, 6 steps): 12 min on 16 vCPUs (AMD EPYC)"}, {"method": "HSE06+D3", "program": "our DFT code", "values": {"volume": 27.96, "a": 6.919, "b": 9.93, "c": 6.511}, "magnetic_order": "none", "vCPU_hours": 13, "longest_run": "Our DFT code, HSE06+D3 single point (16 atoms, 24 k-points, spin-polarised): 14 min on 16 vCPUs (Intel Xeon)"}, {"method": "HSEsol", "program": "our DFT code", "values": {"volume": 29.53, "a": 7.047, "b": 10.153, "c": 6.603}, "magnetic_order": "none", "vCPU_hours": 19, "longest_run": "Our DFT code, HSEsol relaxation (16 atoms, 24 k-points, 10 steps): 31 min on 16 vCPUs (Intel Xeon)"}, {"method": "PBE0", "program": "our DFT code", "values": {"volume": 31.04, "a": 7.154, "b": 10.337, "c": 6.715}, "magnetic_order": "none", "vCPU_hours": 22, "longest_run": "Our DFT code, PBE0 relaxation (16 atoms, 24 k-points, 9 steps): 23 min on 16 vCPUs (AMD EPYC)"}, {"method": "r²SCAN0", "program": "our DFT code", "values": {"volume": 32.14, "a": 7.179, "b": 10.559, "c": 6.783}, "magnetic_order": "ferromagnetic, too faint to trust", "vCPU_hours": 52, "longest_run": "Our DFT code, r²SCAN0 relaxation (16 atoms, 24 k-points, spin-polarised, 9 steps): 1.9 h on 16 vCPUs (AMD EPYC)"}, {"method": "r²SCANh", "program": "our DFT code", "values": {"volume": 31.34, "a": 7.142, "b": 10.494, "c": 6.689}, "magnetic_order": "ferromagnetic, too faint to trust", "vCPU_hours": 36, "longest_run": "Our DFT code, r²SCANh relaxation (16 atoms, 24 k-points, spin-polarised, 10 steps): 79 min on 16 vCPUs (AMD EPYC)"}]}, "without_a_value": [{"methods": ["SCAN in VASP"], "why": "Our set-up doesn't run it."}, {"methods": ["r²SCAN in ABINIT"], "why": "It gave no result. It was stopped before it finished."}, {"methods": ["PBE+U in our DFT code"], "why": "Our set-up doesn't run it: PBE+U's Hubbard U and elements' energies were fitted to oxides, and don't hold in an alloy."}, {"methods": ["r²SCAN-L in VASP"], "why": "Our set-up doesn't run it."}, {"methods": ["OFR2 in VASP"], "why": "Our set-up doesn't run it."}]}